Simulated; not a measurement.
{"formula": "La5Ir2", "space_group": "C2/c", "property": "dilute substitutional solute", "of": {"solute": "Cu"}, "method": {"name": "r²SCAN supercell, relaxed in a fixed cell and corrected for its strain", "program": "dft", "known_error": "In pure non-magnetic metals, plain r²SCAN missed 22 measured heats of solution by 0.13 eV on average and up to 0.5, 32 changes of volume by 0.6 Å³ and up to 3.8, with transition metals' the worst, and 18 bindings with a vacancy by 0.07 eV and up to 0.2, and all three heats at saturation were 0.3 to 0.7 eV too high; no compound was checked; no magnet was checked in this functional."}, "notes": ["One atom of Cu took the place of one of Ir or La in a ferromagnetic supercell of 56 atoms that repeats every 10.1 Å, and the atoms were relaxed in the fixed cell. Each of four unlike sites was calculated.", "An element's sites are numbered in the order in which the structure lists them.", "The values leave out spin–orbit coupling."], "caution": "The crystal's structure or ground state is in some doubt; see the notes after the results.", "structure": {"cell": {"a": 17.014, "b": 6.845, "c": 7.393, "beta": 94.97}, "sites": [["La", "4e", 0, 0.0736, 0.25], ["La", "8f", 0.0912, 0.3935, 0.9095], ["La", "8f", 0.2157, 0.064, 0.3294], ["Ir", "8f", 0.1126, 0.2097, 0.5812]], "relaxed_in": "r²SCAN", "starting_structure": "a calculated one from the Materials Project"}, "values": {"replaces": "Ir", "heat_of_solution_from_its_element_eV": -0.28, "chemical_potential_of_the_replaced_atom_for_that_heat_from_its_element_eV": -2.08, "heat_of_solution_at_saturation_eV": 0.03, "change_of_volume_Å3_per_solute_atom": 1.3}, "ground_state": {"method": "r²SCAN", "program": "dft", "energy_above_hull_meV_per_atom": 0, "magnetic_order": "ferromagnetic", "kind_of_order_is_decided_in_this_method": false}, "notes_on_the_results": {"notes": ["Its heat of solution on Ir is −0.28 eV, counted from fcc Cu (space group Fm-3m), so dissolving it gives off heat. That is for the growth of the host that favours the solute most, with a chemical potential, counted from the element at 0 K, of −2.08 eV for Ir, in equilibrium with solid La₃Ir from the Materials Project. The heat would be 1.05 eV on La2, 1.36 eV on La3 and 1.46 eV on La1, in the growth that favours each. So those differences needn't be site preferences. The Cu prefers the site of Ir to that of La2 by 1.37 eV where the host is grown poorest in Ir, and the site of Ir to that of La2 by 1.20 eV where it is poorest in La. At saturation the heat on Ir is 0.03 eV, with chemical potentials, counted from the elements at 0 K, of −0.31 eV for Cu and −2.08 eV for Ir, in equilibrium with solid La₃Ir from the Materials Project and solid La₂Cu (structure by analogy). That heat depends on how stable solid La₂Cu really is, for which only a predicted structure was used. The higher the heat at saturation, the less dissolves.", "With the Cu on Ir, relaxing moves the nearest atoms: 7 La by 0.02 to 0.18 Å outwards. The Cu ends 0.12 Å off the site, and as nearest neighbours has 7 La at 2.94 to 3.46 Å. By the cell's stress and the host's bulk modulus, each atom of Cu would swell the crystal by 1.3 Å³, or 4% of a mean atom's volume. The Cu has next to no moment. It changes the crystal's net moment by −2.51 μB. The supercell loses most of its net moment, so a lone defect's effect on the moment may be very different.", "On La2 the Cu would change the volume by −15.4 Å³, ends 0.91 Å off the site, and has 2 Ir at 2.61 to 2.66 Å. On La3 it would change the volume by −16.3 Å³, ends 0.60 Å off the site, and has 2 Ir at 2.66 to 2.91 Å. On La1 it would change the volume by −11.8 Å³, ends 0.70 Å off the site, and has 2 Ir at 2.70 to 2.73 Å and 1 La at 3.15 Å.", "No site between the atoms was calculated. Each cell was relaxed again after the Cu had been pushed 0.3 Å off its place, so that no symmetry could hold it. That lowered the cell's energy by 0.06 eV for the lone Cu on La1, and the results above are for that form. A lower form may still have been missed. Zero-point motion and the entropy of vibrations are left out.", "The remaining notes are on the crystal's structure and ground state.", "The magnetic order is undecided, since the lowest states are too close to rank with confidence. DFT often gives a metal weak moments that the real one lacks, so this one's may not be real."]}, "run_times": {"this_property": ["Choice of a supercell: 2 s on 16 vCPUs (AMD EPYC).", "r²SCAN single point, 13 runs (spin-polarised): from 8.2 min to 14 min (both of those: 56 atoms, 12 k-points) on 16 vCPUs (AMD EPYC), summing to 2.3 h.", "r²SCAN single point, 9 runs (56 atoms, 96 k-points, spin-polarised): 8.4 to 28 min each on 32 vCPUs (AMD EPYC), summing to 2.5 h.", "r²SCAN relaxation in a fixed cell, 14 runs (56 atoms, 12 k-points, spin-polarised): from 7.8 min (5 steps) to 33 min (9 steps) on 16 vCPUs (AMD EPYC), summing to 3.2 h.", "Together these used 168 vCPU-hours.", "Its runs, timed or not, include those on the perfect crystal, but not any shared ones behind its elements' energies and its competing phases."]}}